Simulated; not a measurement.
{"formula": "BaAl2Ge2O8", "space_group": "P2_1/c", "property": "refractive index and optical absorption", "method": {"name": "r²SCAN by independent particles, moved to HSE06's gap, without excitons, local fields, phonons or spin–orbit coupling", "program": "dft", "known_error": "In our tests on 54 crystals with direct gaps over 1.2 eV, it missed the refractive index measured below the gap by 3% on average, while Abbe numbers were about a quarter too high, and absorption near the edge was often only half the measured."}, "notes": ["The remaining notes are on the crystal's structure and ground state.", "The gap in r²SCAN is typically 20 to 30% too narrow, by our tests."], "values": {"refractive_index_at_long_wavelengths": 1.61, "electronic_permittivity": 2.6, "refractive_index_at_589_nm": 1.63, "refractive_index_at_589_nm_by_polarisation": {"at 19° from c": 1.62, "at 19° from a": 1.63, "along b": 1.63}, "birefringence_at_long_wavelengths": 0.011, "birefringence_at_589_nm": 0.012, "abbe_number": 60, "onset_of_direct_absorption_at_1_per_μm_eV": 6.52, "onset_above_band_gap_eV": 0.58, "onset_of_direct_absorption_at_10_per_μm_eV": 7.08, "direct_absorption_at_589_nm_per_μm": 0, "efficiency_of_an_ideal_solar_cell_0.5_μm_thick_by_direct_absorption_percent": 0.0}, "structure": {"cell": {"a": 8.733, "b": 9.821, "c": 9.263, "beta": 90.11}, "sites": [["Ba", "4e", 0.2493, 0.0887, 0.3928], ["Al", "4e", 0.0666, 0.0803, 0.7689], ["Al", "4e", 0.4321, 0.6949, 0.4371], ["Ge", "4e", 0.0636, 0.6955, 0.436], ["Ge", "4e", 0.4355, 0.0814, 0.7676], ["O", "4e", 0.0034, 0.0835, 0.1977], ["O", "4e", 0.0518, 0.6357, 0.874], ["O", "4e", 0.064, 0.1867, 0.9192], ["O", "4e", 0.2473, 0.6532, 0.4885], ["O", "4e", 0.2509, 0.0875, 0.6936], ["O", "4e", 0.4406, 0.1891, 0.916], ["O", "4e", 0.4459, 0.6361, 0.8737], ["O", "4e", 0.4983, 0.0822, 0.1959]], "relaxed_in": "r²SCAN", "starting_structure": "a guess, made by putting other elements into another crystal's structure, and relaxing or resizing it with learned potentials"}, "ground_state": {"method": "r²SCAN", "program": "dft", "energy_above_hull_meV_per_atom": 0, "magnetic_order": "none"}, "notes_on_the_results": {"notes": ["Every transition is moved up by 1.17 eV, which makes the least direct gap 5.95 eV, as in HSE06. That is also its band gap.", "The transition across r²SCAN's least direct gap, at Γ, is forbidden or nearly so: its Kane energy 2|p|²/m is under 0.01 eV. The first transition at that point whose mean Kane energy is 1 eV or more lies 0.62 eV higher.", "Direct absorption that is under 1 per μm, but can still matter in a thick piece, begins at the least direct gap of 5.95 eV.", "Some polarisation reaches 1 per μm at 6.47 eV, and at 6.66 eV all of them do, a spread of 0.19 eV. The first polarisation lies nearly perpendicular to the ab plane and the last at 4° from a, 87° apart.", "Up to 13 eV, the mean ε₂, smoothed by 0.1 eV, has a peak of 2.2 at 9.3 eV.", "The onsets share the error of HSE06's gap. In our tests on crystals other than halides to which it gave 4 to 6 eV, HSE06 missed 14 measured band gaps by 0.4 eV on average, nearly always too narrow, and 28 edges of absorption by as much, either way."]}, "run_times": {"this_property": ["HSE06 single point with band energies (52 atoms, 8 k-points, bands at 4 k-points): 47 s on 32 vCPUs (Intel Xeon).", "r²SCAN single point with independent-particle optics (52 atoms, 24 k-points, 368 bands, k·p interpolation between the k-points): 1.8 min on 16 vCPUs (Intel Xeon).", "r²SCAN single point with independent-particle optics (52 atoms, 24 k-points, 1 k-point for the optics, 122 empty bands): 31 s on 16 vCPUs (Intel Xeon).", "Together these used 62 vCPU-minutes."]}}